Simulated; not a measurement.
{"formula": "Zn2P2O7", "space_group": "C2/m", "property": "point defect", "of": {"defect": "Eu on Zn's site"}, "method": {"name": "r²SCAN supercell at one k-point, searched from several starting structures in PBEsol, relaxed in VASP, given its energies by single points in our DFT code, corrected for its size, and set against HSE06's band edges", "program": "VASP 6.6.1 for the supercells' structures, with our DFT code for their energies, our DFT code for the band edges and the permittivity, and pydefect 0.10.1 for the correction", "known_error": "Levels of a 4f shell weren't checked against measurement, but in r²SCAN Eu's lay 1.1 and 2.9 eV nearer the valence band, in two crystals, than an empirical model of spectra puts them; formation energies were 0.5 eV off for Schottky and Frenkel pairs, nearly all in halides, and a like calculation of neutral oxygen vacancies was 0.8 eV off. All those tests but the oxygen vacancies' had VASP's energies for the supercells, and not our DFT code's. The cells weren't relaxed again in our DFT code, which would usually change the energies only slightly. A capture's relaxation and emission peak are more sensitive to that."}, "notes": ["Charges from +3 to −1 were calculated, in a supercell of 88 atoms whose images lie 9.7 Å apart. There, at one k-point, VASP relaxed 15 defect structures with PBEsol, and then, with r²SCAN, the best at each charge that the defect held. A relaxation stops, often at its first step in the second functional, once it is predicted to gain under 4 meV more in the first or 8 meV in the second, and that gain is counted. One that runs out of steps may have up to 50 meV left. The size correction (after Kumagai and Oba) uses a static permittivity of 8 to 27 by axis.", "Where Eu has a partly filled d or f shell, its levels are less sure, since r²SCAN misplaces such a shell. Spin–orbit coupling is left out, though it is strong in the f shell of Eu.", "Each charge's spin was set by Hund's rule. Only the nearest neighbours are listed, so longer bonds may be left out. HSE06 often makes so wide a gap too narrow, by a few tenths of an eV or, in the widest, by over 2 eV, so levels may lie further from one edge or both than is given, and one just inside the true gap may be missed. The edges' error also passes into the formation energies of charged states, and of those with a shallow or localised carrier.", "The remaining notes are on the crystal's structure and ground state.", "A real form can lie above another if it is made at high pressure or temperature. DFT can also misrank two forms, as r²SCAN puts rutile above anatase, and hcp Co above bcc.", "The gap in r²SCAN is typically 20 to 30% too narrow, by our tests."], "values": {"host_band_gap_eV": 5.93, "stable_charges": [1, 0], "transition_levels": [{"charges": "+1/0", "above_valence_band_eV": 3.32, "below_conduction_band_eV": 2.61}], "formation_energy_with_fermi_level_at_valence_band_top_eV": {"+1": -1.75, "0": 1.57, "-1": 7.67}, "formation_energy_with_fermi_level_in_mid_gap_eV": 1.22, "growth_for_these_energies": {"favours_the_defect": "most", "chemical_potentials_from_elements_at_0_K_eV": {"Eu": -5.17, "Zn": -0.58}, "in_equilibrium_with": ["solid Zn₃(PO₄)₂ from the Materials Project", "solid ZnP₂ from the Materials Project", "solid Eu₂P₃O₁₀ (structure by analogy)"]}, "unpaired_electrons": {"+1": 6, "0": 7}, "capture_of_a_carrier": {"charge_before": 0, "captures": "hole", "zero_phonon_line_eV": 3.32, "relaxation_energy_eV": null, "mean_phonon_energy_meV": null, "huang_rhys_factor": null, "classical_barrier_to_nonradiative_capture_eV": null, "emission_peak_if_radiative_eV": null, "emission_width_at_300_K_eV": null}}, "structure": {"cell": {"a": 6.563, "b": 8.263, "c": 4.513, "beta": 104.86}, "sites": [["Zn", "4g", 0, 0.3094, 0], ["P", "4i", 0.2157, 0, 0.4071], ["O", "2c", 0, 0, 0.5], ["O", "4i", 0.382, 0, 0.7136], ["O", "8j", 0.2224, 0.153, 0.222]], "relaxed_in": "r²SCAN", "starting_structure": "a calculated one from the Materials Project"}, "ground_state": {"method": "r²SCAN", "program": "our DFT code", "energy_above_hull_meV_per_atom": 10, "magnetic_order": "none"}, "notes_on_the_results": {"notes": ["Aligned by the mean electrostatic potential, HSE06's valence-band top lies 0.95 eV below r²SCAN's, and its conduction-band bottom 0.44 eV above r²SCAN's, whose gap is 4.54 eV with the supercell's settings. Unless it is said below, a deep level stays put while those edges move, so its depth changes by that edge's shift.", "The formation energies and levels are from single points in our DFT code with r²SCAN, at the same k-point, on the structures that VASP relaxed: the perfect cell's and the defect's at charges of +1, 0 and −1. The elements' energies are our DFT code's too, as the chemical potentials are. The structures, the spins, the orbitals that decide which states count and the relaxation that follows a capture are VASP's. So are r²SCAN's own gap and band edges above, and the energy by which the perfect crystal traps a carrier, which therefore compares only roughly with the energies here. Any other structure's energy is VASP's, plus the two codes' difference at the nearest of those charges.", "No negative state was found to be stable in the gap (though the crossing (0/−1) lies only 0.17 eV inside the conduction band).", "At a charge of +1, with six unpaired electrons and 98% of the atoms' spin on one Eu, it has 6 O at 2.24 to 2.41 Å, where Zn had 6 O at 2.01 to 2.31 Å. At a charge of 0, with seven unpaired electrons and 99% of the atoms' spin on one Eu, it has 6 O at 2.32 to 2.50 Å, where Zn had 6 O at 2.01 to 2.31 Å.", "At a charge of 0 the defect can capture a hole from the valence-band top, which frees 3.32 eV. The energy that the atoms then give to phonons is uncertain, since before they move the captured carrier may lie partly in a band, so it isn't given, and nor is what follows from it. Any error in HSE06's gap passes into these energies. The hole is taken from its band's edge, though by this method it first traps itself in this crystal, by 0.65 eV, which would lower the zero-phonon line by as much. Transitions within Eu's own d or f shells weren't calculated.", "O₂ is taken as no richer than at 1000 K and 1 bar, and all else is at 0 K. With the Fermi level less than 1.75 eV above the valence-band top its energy is below zero, so it would form until it had pushed the Fermi level back.", "The remaining notes are on the crystal's structure and ground state.", "The crystal lies 10 meV per atom above another structure of this formula, one from the Materials Project in space group Pbcm."]}, "run_times": {"this_property": ["Our DFT code, r²SCAN single point, 5 runs: from 6 s (11 atoms, 80 k-points) to 6.9 min (88 atoms, 1 k-point, spin-polarised, charged cell) on 4 vCPUs (Intel Xeon), summing to 15 min.", "Our DFT code, HSE06 single point with band energies (11 atoms, 48 k-points, bands at 1 k-point): 12 s on 16 vCPUs (Intel Xeon).", "Our DFT code, r²SCAN single point with band energies (11 atoms, 192 k-points, bands at 4 k-points): 8 s on 4 vCPUs (Intel Xeon).", "Our DFT code, r²SCAN DFPT Γ-point phonons, permittivity and Born charges with their ground state (11 atoms, 80 k-points): 1.7 min on 16 vCPUs (Intel Xeon).", "pydefect, finite-size charge corrections, 18 runs: 2 to 3 s each on 4 vCPUs (Intel Xeon), summing to 41 s.", "Its runs, timed or not, include those on the perfect crystal, and any on an element, but not those behind its hull of competing phases."]}}